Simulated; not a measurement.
{"formula": "NiGeAs", "space_group": "Pmn2_1", "property": "electric field gradients and quadrupole couplings", "method": {"name": "r²SCAN", "program": "our DFT code", "known_error": "In our tests on 74 crystals, 83 quadrupole couplings of various elements lay typically 10% from the measured ones, and within 25% four times in five, though small ones can be far off."}, "notes": ["The gradients are for atoms at rest. Vzz is the tensor's principal value of largest size. A coupling is the size of eQVzz/h, for the isotope's tabulated quadrupole moment Q (Stone, IAEA, INDC(NDS)-0833, 2021).", "The gradient at Ni is less sure than the known error says. In our repeats of gradients over 0.3 × 10²¹ V/m² that passed our other checks, our DFT code's and VASP's sizes differed by over a quarter at 17 of 48 sites of Ni and 12 of 44 of Ir, against 4% of all others."], "caution": "Some of these results are doubtful; see the notes after them.", "values": {"sites": {"Ni": {"Vzz_1e21_V_per_m2": -1.75, "asymmetry": 0.04, "isotope": "61Ni", "quadrupole_coupling_size_MHz": 6.85, "highest_NQR_line_MHz": 3.42}, "Ge": {"Vzz_1e21_V_per_m2": -9.53, "asymmetry": 0.64, "isotope": "73Ge", "quadrupole_coupling_size_MHz": 45.2, "highest_NQR_line_MHz": 7.28}, "As": {"Vzz_1e21_V_per_m2": 14.4, "asymmetry": 0.39, "Vzz_axis": "along a", "isotope": "75As", "quadrupole_coupling_size_MHz": 108, "highest_NQR_line_MHz": 55.3}}}, "structure": {"cell": {"a": 2.995, "b": 5.266, "c": 5.946}, "sites": [["Ni", "2a", 0, 0.2416, 0], ["Ge", "2a", 0, 0.4352, 0.3637], ["As", "2a", 0, 0.0719, 0.6318]], "relaxed_in": "r²SCAN", "starting_structure": "a calculated one from the Alexandria database"}, "ground_state": {"method": "r²SCAN", "program": "our DFT code", "energy_above_hull_meV_per_atom": 37, "magnetic_order": "none"}, "notes_on_the_results": {"notes": ["By Löwdin's projections, As's p orbital along the axis of Vzz holds 1.05 electrons, and the two across it 1.21 each on average. These counts move charge from anions to cations, so they compare only between sites with like neighbours, and to about 0.03 electron. In our tests an imbalance of under 0.2 electron followed the gradient poorly.", "At Ni and Ge, a coarser mesh of k-points may change the gradient by up to a quarter, or by 0.04 × 10²¹ V/m² where it is small."]}, "run_times": {"this_property": ["Our DFT code, r²SCAN single point with electric field gradients (6 atoms, 4,180 k-points): 18 s on 16 vCPUs (AMD EPYC).", "Our DFT code, r²SCAN single point with electric field gradients (6 atoms, 1,980 k-points): 2.1 min on 4 vCPUs (Intel Xeon).", "Our DFT code, r²SCAN single point (6 atoms, 924 k-points): 88 s on 4 vCPUs (Intel Xeon).", "Together these used 19 vCPU-minutes."]}}